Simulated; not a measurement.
{"formula": "K3UI2Br6", "space_group": "C2/m", "property": "refractive index and optical absorption", "method": {"name": "r²SCAN+U by independent particles, moved to HSE06's gap, without excitons, local fields, phonons or spin–orbit coupling", "program": "dft", "known_error": "We have no test on magnets, and in our tests on 54 other crystals with direct gaps over 1.2 eV, it missed the refractive index measured below the gap by 3% on average."}, "notes": ["Spin–orbit coupling, which is left out, splits a partly filled f shell, and may change the gap and this spectrum markedly.", "The onsets share the error of HSE06's gap. We have no test on such magnets, and in our tests on four magnetic dioxides of actinides HSE06 missed the measured gap by 0.3 eV on average.", "Coordinates of k are in the reciprocal axes of the conventional cell.", "The remaining notes are on the crystal's structure and ground state.", "The ground state's moments on uranium are the spins alone, without the orbital moments that spin–orbit coupling brings. The real moments on uranium, and their order, may be quite different, or they may vanish.", "The ground state's two gaps alone don't show whether spin–orbit coupling has inverted the bands.", "In our tests on UO₂, CeO₂ and CeF₃, the gap in r²SCAN+U was about 1 to 3 eV too narrow (against the measured gaps in Chen and Kaltsoyannis, J. Phys. Chem. C 126, 11426, 2022; Lukens et al., Chemical Science, 2023; and Itoh et al., Journal of Luminescence, 2009).", "With spin–orbit coupling a gap in r²SCAN+U is usually too narrow, unless the bands are inverted, so it needn't be nearer the real one than the gap without.", "r²SCAN+U can choose the wrong magnetic order, or give one to a crystal that really has none."], "caution": "Some of these results are doubtful; see the notes after them.", "values": {"refractive_index_at_long_wavelengths": 1.97, "electronic_permittivity": 3.89, "refractive_index_at_589_nm": 1.32, "refractive_index_at_589_nm_by_polarisation": {"at 23° from a": 0.82, "along b": 1.51, "at 23° from c": 1.53}, "birefringence_at_long_wavelengths": 0.257, "birefringence_at_589_nm": 0.707, "abbe_number": null, "onset_of_direct_absorption_at_1_per_μm_eV": 1.55, "onset_above_band_gap_eV": 0.02, "onset_of_direct_absorption_at_10_per_μm_eV": 1.58, "direct_absorption_at_589_nm_per_μm": 13, "efficiency_of_an_ideal_solar_cell_0.5_μm_thick_by_direct_absorption_percent": 27.4}, "structure": {"cell": {"a": 17.056, "b": 9.389, "c": 6.277, "beta": 90.21}, "sites": [["K", "2a", 0, 0, 0], ["K", "4f", 0.25, 0.25, 0.5], ["U", "2d", 0, 0.5, 0.5], ["I", "4i", 0.192, 0, 0.1337], ["Br", "4i", 0.3712, 0, 0.7477], ["Br", "8j", 0.0685, 0.2943, 0.7402]], "relaxed_in": "r²SCAN+U (U = 1 eV on uranium)", "starting_structure": "a calculated one from the Alexandria database"}, "ground_state": {"method": "r²SCAN+U", "program": "dft", "energy_above_hull_meV_per_atom": 96, "magnetic_order": "ferromagnetic", "kind_of_order_is_decided_in_this_method": false}, "notes_on_the_results": {"notes": ["Every transition is moved up by 0.74 eV, which makes the least direct gap 1.55 eV, as in HSE06. The band gap in HSE06 is 1.53 eV, and without phonons nothing is absorbed between the two.", "The transition across r²SCAN+U's least direct gap, at the zone-boundary point k = (1, 0, 0), is weak: its Kane energy 2|p|²/m is 0.03 eV, as a mean over polarisations. No transition at that point up to 3.0 eV higher has a mean Kane energy of 1 eV. But absorption is strong just above that gap, so the transition across the least direct gap doesn't describe the edge.", "The polarisations' onsets lie close together: their spread, from where one reaches 1 per μm to where all do, is 0.08 eV.", "Up to 9 eV, the mean ε₂, smoothed by 0.1 eV, has 5 peaks, of which the lowest in energy and the most prominent are 4.6 at 1.7 eV, 1.4 at 3.0 eV, 2.6 at 5.2 eV and 3.3 at 7.4 eV.", "Light of 589 nm lies above the direct gap, so the index there is the real part of a complex one, which we haven't tested and which can change fast with the wavelength. The mean index rises by 0.2150 from 656 to 486 nm, for an Abbe number of 1.4, which doesn't count, since the crystal absorbs at or near those wavelengths.", "Sunlight (AM1.5G) offers 28.1 mA/cm² above the band gap of 1.53 eV, of which a film 500 nm thick on a mirror, with no reflection at its front, absorbs 24.3. With only the radiative loss of a perfect absorber with that gap, a film's efficiency would be 27.4%.", "In a magnet one shift for all transitions is crude, and those within an ion's own shell, which colour many such crystals, are missing. With uranium, spin–orbit coupling could lower the edge by anything from almost nothing to about 1.2 eV, and no value from this spectrum is corrected for that. If p, d or f levels of uranium and I form a band edge, spin–orbit coupling mixes them, which can brighten a weak or forbidden transition, though not one that parity forbids. r²SCAN+U misplaces the f levels of uranium, so the transitions from or to them are unreliable.", "The remaining notes are on the crystal's structure and ground state.", "The crystal's relaxation began in space group P-1 with 12 atoms in the primitive cell, and ended within 0.03 Å of the higher symmetry of space group C2/m.", "The magnetic order is undecided, since the lowest states are too close to rank with confidence."]}, "run_times": {"this_property": ["HSE06 single point with band energies, 2 runs (12 atoms, 24 k-points, bands at 6 k-points, spin-polarised): 7.1 to 8.6 min each on 32 vCPUs (Intel Xeon).", "PBEsol+U single point, 2 runs (12 atoms, 8 k-points, spin-polarised): 31 to 64 s each on 4 vCPUs (Intel Xeon).", "PBEsol+U search for the lowest filling of the orbitals (12 atoms, 8 k-points, spin-polarised, light settings): 1.8 min on 4 vCPUs (Intel Xeon).", "r²SCAN+U single point with independent-particle optics, 2 runs (12 atoms, 96 k-points, spin-polarised): 2.4 min (1 k-point for the optics, 34 empty bands) and 16 min (96 empty bands, k·p interpolation between the k-points) on 16 vCPUs (Intel Xeon).", "Together these used 14 vCPU-hours."]}}